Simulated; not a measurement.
{"formula": "Li4P2S6", "space_group": "P-3m1", "property": "refractive index and optical absorption", "method": {"name": "r²SCAN by independent particles, moved to HSE06's gap, without excitons, local fields, phonons or spin–orbit coupling", "program": "dft", "known_error": "In our tests on 54 crystals with direct gaps over 1.2 eV, it missed the refractive index measured below the gap by 3% on average, while Abbe numbers were about a quarter too high, and absorption near the edge was often only half the measured."}, "notes": ["Local fields, which are strong in a molecule or a molecular ion, would lower the index most along its bonds, and can halve the birefringence.", "The onsets share the error of HSE06's gap. In our tests on 150 semiconductors to which it gave 1 to 4 eV, HSE06 missed the measured gap by 0.3 eV on average, and was up to about 1 eV too narrow in ionic ones.", "Coordinates of k are in the reciprocal axes of the conventional cell.", "The remaining notes are on the crystal's structure and ground state.", "The gap in r²SCAN is typically 20 to 30% too narrow, by our tests."], "caution": "The crystal's structure or ground state is in some doubt; see the notes after the results.", "structure": {"cell": {"a": 10.541, "c": 6.608}, "sites": [["Li", "6g", 0.3331, 0, 0], ["Li", "6h", 0.3335, 0, 0.5], ["P", "2c", 0, 0, 0.3302], ["P", "2d", "1/3", "2/3", 0.1654], ["P", "2d", "1/3", "2/3", 0.8239], ["S", "6i", 0.1082, 0.8918, 0.7412], ["S", "6i", 0.2253, 0.7747, 0.2392], ["S", "6i", 0.4416, 0.5584, 0.7534]], "relaxed_in": "r²SCAN", "starting_structure": "a calculated one from the Materials Cloud three-dimensional crystals database, as copied in the data set Massive Atomic Diversity"}, "values": {"refractive_index_at_long_wavelengths": 2.27, "electronic_permittivity": 5.15, "refractive_index_at_589_nm": 2.36, "refractive_index_at_589_nm_by_polarisation": {"across c": 2.44, "along c": 2.19}, "birefringence_at_long_wavelengths": 0.228, "birefringence_at_589_nm": 0.254, "abbe_number": 20, "onset_of_direct_absorption_at_1_per_μm_eV": 4.27, "onset_above_band_gap_eV": 0.54, "onset_of_direct_absorption_at_10_per_μm_eV": 4.55, "direct_absorption_at_589_nm_per_μm": 0, "efficiency_of_an_ideal_solar_cell_0.5_μm_thick_by_direct_absorption_percent": 0.0}, "ground_state": {"method": "r²SCAN", "program": "dft", "energy_above_hull_meV_per_atom": 0, "magnetic_order": "none"}, "notes_on_the_results": {"notes": ["Every transition is moved up by 0.66 eV, which makes the least direct gap 3.76 eV, as in HSE06. The band gap in HSE06 is 3.72 eV, and without phonons nothing is absorbed between the two.", "The transition across r²SCAN's least direct gap, at a point near k = (0, 0, 0.05), is forbidden or nearly so: its Kane energy 2|p|²/m is under 0.01 eV. The first transition at that point whose mean Kane energy is 1 eV or more lies 0.85 eV higher.", "Direct absorption that is under 1 per μm, but can still matter in a thick piece, begins at the least direct gap of 3.76 eV.", "The polarisations' onsets lie close together: their spread, from where one reaches 1 per μm to where all do, is 0.02 eV.", "Up to 11 eV, the mean ε₂, smoothed, has peaks of 8.8 at 5.6 eV, 8.7 at 6.3 eV and 8.3 at 9.3 eV.", "The remaining notes are on the crystal's structure and ground state.", "Learned potentials relaxed some other structures of this formula and put them higher, and DFT didn't calculate them, so one may still be lower."]}, "run_times": {"this_property": ["HSE06 single point with band energies (36 atoms, 9 k-points, bands at 6 k-points): 35 s on 16 vCPUs (AMD EPYC).", "r²SCAN single point with independent-particle optics, 2 runs (36 atoms, 36 k-points): 35 s (1 k-point for the optics, 62 empty bands) and 23 min (126 empty bands) on 4 vCPUs (AMD EPYC).", "Together these used 1.7 vCPU-hours."]}}